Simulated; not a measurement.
{"material": "amorphous Hf₈₂Ta₁₈ oxide", "nominal_atomic_percent": {"Hf": 26.54, "O": 67.64, "Ta": 5.83}, "how_its_cells_were_made": "The learned potential PET-MAD-S 1.6 cooled 6 melts of about 102 atoms (starting temperature 4100 to 4500 K) at 91 to 99 K/ps, with its pressure corrected to DFT's, to 45% of their starting temperature, and then to 300 K in a few ps. VASP, in r²SCAN+rVV10 without spin, then relaxed each glass's atoms and volume at 0 K. Springs kept the hot anions from pairing. So fast a quench leaves more disorder than a real glass has, and the composition may really crystallise or unmix.", "cell": "Number 4 of 6. One cell's values scatter about the glass's.", "atoms_in_the_cell": {"Hf": 27, "O": 69, "Ta": 6}, "structure": {"method": "A learned potential's quench, last relaxed in r²SCAN+rVV10 by our DFT code.", "cubic_cell_side_angstrom": 10.796, "positions_angstrom": {"Hf": [[6.16, 1.41, 5.53], [2.93, 4.48, 0.17], [5.98, 8.91, 10.6], [9.11, 9.95, 9.38], [9.18, 2.6, 8.54], [7.74, 9.12, 4.4], [6.35, 1.22, 8.87], [1.26, 2.12, 5.71], [0.82, 4.67, 7.68], [0.21, 8.07, 7.67], [9.92, 9.15, 1.57], [5.33, 6.51, 2.57], [10.2, 1.61, 2.81], [0.12, 7.87, 4.5], [2.14, 9.19, 10.19], [9.22, 5.88, 2.68], [10.15, 5.5, 10.56], [3.32, 2.12, 3.22], [6.27, 9.0, 7.37], [6.41, 5.64, 9.86], [3.88, 1.18, 0.12], [7.02, 0.51, 1.9], [3.92, 3.65, 8.1], [9.45, 0.31, 6.39], [8.44, 6.35, 7.43], [6.09, 4.67, 5.84], [1.92, 6.81, 2.1]], "O": [[6.1, 7.6, 8.97], [6.47, 4.3, 0.73], [4.22, 5.14, 6.69], [2.52, 6.86, 4.13], [8.19, 2.3, 6.49], [7.36, 2.89, 9.22], [9.87, 7.05, 1.07], [4.44, 1.89, 9.09], [2.32, 0.55, 6.58], [9.46, 4.4, 7.44], [4.88, 5.47, 4.35], [5.99, 9.56, 1.69], [0.02, 9.19, 10.39], [8.39, 5.78, 9.52], [3.52, 9.72, 4.68], [6.05, 2.21, 2.41], [9.0, 7.84, 3.35], [5.95, 8.12, 3.76], [9.98, 1.59, 4.83], [3.65, 5.59, 1.79], [6.89, 9.94, 9.09], [8.99, 4.6, 1.14], [1.19, 5.29, 0.83], [2.27, 3.27, 7.02], [3.83, 8.09, 2.31], [7.36, 7.86, 6.15], [7.55, 10.48, 5.91], [1.49, 1.46, 3.74], [8.47, 2.01, 1.72], [9.76, 9.49, 5.13], [2.34, 4.83, 9.0], [0.24, 6.09, 3.44], [2.01, 0.33, 0.01], [4.64, 4.66, 9.72], [10.08, 6.99, 6.21], [3.63, 2.85, 1.35], [2.29, 2.62, 10.16], [4.4, 1.69, 4.74], [8.11, 5.28, 5.52], [8.21, 9.59, 0.41], [0.1, 6.34, 8.77], [5.54, 2.95, 6.87], [2.1, 8.83, 8.26], [4.15, 9.77, 10.3], [7.15, 5.51, 2.92], [8.69, 10.44, 2.89], [1.35, 8.65, 5.91], [2.6, 3.77, 4.33], [5.56, 0.27, 7.17], [8.96, 8.17, 8.36], [2.28, 7.55, 0.29], [10.7, 1.85, 7.23], [6.04, 6.99, 0.65], [4.42, 8.62, 6.91], [6.66, 5.39, 7.67], [8.37, 0.67, 8.17], [9.93, 1.13, 9.91], [10.65, 3.58, 9.68], [0.19, 3.91, 5.58], [6.96, 3.2, 4.57], [9.21, 3.8, 3.47], [10.49, 10.03, 7.75], [0.49, 2.77, 1.57], [10.74, 0.29, 1.44], [6.24, 10.72, 3.85], [6.01, 0.82, 0.07], [0.8, 8.58, 2.67], [3.87, 0.33, 2.18], [1.73, 5.98, 6.5]], "Ta": [[2.99, 5.4, 5.19], [9.09, 3.63, 5.43], [7.33, 3.61, 2.19], [0.66, 1.79, 0.01], [4.59, 9.57, 3.14], [2.87, 9.6, 6.47]]}}, "density": {"method": "The volume that VASP's r²SCAN+rVV10 gave after the learned potential's quench.", "known_error": "It was 4% from the measured density (root mean square) in 45 oxide glasses and dense films.", "g_per_cm3": 9.25}, "thermal_conductivity": {"method": "Calculated by the harmonic theory of Allen and Feldman, in r²SCAN+rVV10 without spin, by our plane-wave PAW DFT code. That relaxed the cell's atoms again at its volume, to 0.003 eV/Å, and found its force constants by perturbation theory, at 500 eV and Γ. They were interpolated to 4×4×4 wavevectors, with the long-ranged forces of the Born charges. A mode's diffusivity sums its couplings to the others by the heat flux, and we gave that sum's delta function a Gaussian's standard deviation of 1.1 meV, which is four spacings of the lower half of the modes. The modes have Bose–Einstein statistics, and the structure is frozen at every temperature. Anharmonicity, the long free paths of sound waves, any electrons' heat and a film's interfaces are left out.", "known_error": "It usually reads low, and it failed its check on films. For about 55 bulk oxide glasses at room temperature, it gave a median 0.8 of the measured value, and 0.65 to 1.1 for eight in ten. About a quarter of those were measured as diffusivities, which we multiplied by our own heat capacities. For 19 oxide and nitride films the median was 0.8 too, but that range was 0.5 to 1.6, and it predicted the changes between one laboratory's films no better than assuming none. In–Zn and In–Ga–Zn oxides read 0.45 to 0.75, and no oxide of Hf or Zr could be checked. Other temperatures are nearly unchecked, and the cold values can be much lower still, as Si₃N₄'s was at 100 K.", "at_300_k_w_per_m_k": 0.823, "along_x_y_and_z_at_300_k_w_per_m_k": [0.824, 0.805, 0.841], "by_temperature_w_per_m_k": {"100 K": 0.397, "150 K": 0.551, "200 K": 0.67, "250 K": 0.759, "300 K": 0.823, "400 K": 0.904, "500 K": 0.95, "600 K": 0.978}}, "dielectric_response": {"method": "Perturbation theory in r²SCAN+rVV10 by our DFT code, on a shifted 2×2×2 mesh, with the ions' part from the harmonic modes at Γ. One soft mode can dominate that part in a cell.", "known_error": "These weren't themselves checked against measurements. In 356 oxide cells both constants were a median 2% above those of a method in VASP, whose static constant erred by about 25% against measured oxides. That one was 1.6 to 1.8 times too high for five of nine films with much La or Zr, and only 0.4 to 0.6 of the four highest measured constants, those of Nb₂O₅, SrTa₂O₆, LaLuO₃ and a bismuth borate.", "electronic_dielectric_constant": 4.44, "static_dielectric_constant": 20.9, "mean_born_charges_e": {"Hf": 5.08, "O": -2.49, "Ta": 5.79}}, "run_times": ["r²SCAN+rVV10 relaxation, perturbation theory with a field and Allen–Feldman sums in our DFT code (102 atoms): 771 s on 16 vCPUs (AMD EPYC)."]}